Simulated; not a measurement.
{"formula": "La3Al5S12", "space_group": "Ia-3d", "property": "band gap under pressure", "method": {"name": "r²SCAN, from cells of slightly less and more volume with the shape and atoms relaxed, at 0 K", "program": "dft", "known_error": "In our tests of r²SCAN on nine mostly stiff crystals without moments, the gap's dE/d ln V was on average 1.0 eV from the measured one and its dE/dP 7 meV per GPa, though a soft crystal's error per GPa can be many times that."}, "notes": ["The remaining notes are on the crystal's structure and ground state.", "The gap in r²SCAN is typically 20 to 30% too narrow, by our tests."], "caution": "Some of these results are doubtful; see the notes after them.", "values": {"gap_slope_with_pressure_meV_per_GPa": -4.1, "gap_slope_with_log_volume_eV": 0.33, "least_direct_gap_slope_with_log_volume_eV": 0.33, "hydrostatic_bulk_modulus_GPa": 79.9}, "structure": {"cell": {"a": 15.182}, "sites": [["La", "24c", 0.125, 0, 0.25], ["Al", "16a", 0, 0, 0], ["Al", "24d", 0.375, 0, 0.25], ["S", "96h", 0.0315, 0.0538, 0.6475]], "relaxed_in": "r²SCAN", "starting_structure": "a calculated one from the Open Quantum Materials Database"}, "ground_state": {"method": "r²SCAN", "program": "dft", "energy_above_hull_meV_per_atom": 0, "band_gap_eV": 2.44, "magnetic_order": "none"}, "notes_on_the_results": {"notes": ["With 2% less and more volume (steps of 0.02 in ln V), and the shape and atoms relaxed, the pressure changes by +1.67 and −1.53 GPa, which is a bulk modulus of 79.9 GPa.", "The r²SCAN gap changes by −9 meV when squeezed and by +4 meV when stretched, so dE/d ln V is 0.33 eV and dE/dP is −4.1 meV per GPa. The two sides differ, so that slope is rough.", "The gap stays direct, so the least direct gap has nearly the same slope.", "A slope of under 1 eV in the volume is within the method's error, so even its sign is unsure."]}, "run_times": {"this_property": ["r²SCAN relaxation in a fixed cell, 3 runs (80 atoms, 3×3×3 k-mesh): from 15 s (1 step) to 27 s (3 steps) on 16 vCPUs (AMD EPYC), summing to 67 s.", "r²SCAN single point with band energies, 3 runs (80 atoms, 2×2×2 k-mesh, bands at 16 k-points): 34 to 40 s each on 16 vCPUs (AMD EPYC), summing to 1.9 min.", "Together these used 48 vCPU-minutes."]}}